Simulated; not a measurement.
{"material": "amorphous SiO₂/largely crystalline HfO₂ with an oxide layer of 50% W and 50% Yb, at 10.9×10¹⁴ cations/cm²", "family": "thinner and thicker dipole layers between amorphous silica and largely crystalline hafnia", "design": {"dopant": "Yb", "codopant": "W", "share": 50, "cations": 12}, "added_cations_1e14_per_cm2": {"W": 5.44, "Yb": 5.44}, "method": "Learned potentials made this structure. NEP89 quenched the two films, and PET-MAD relaxed them, and then, with every mass set to 25 u, melted the middle of the stack at 5000 K, held it at 3200 K for 4.5 ps, cooled it to 1400 K in 9 ps and then to 100 K, and relaxed it. r²SCAN in VASP at 420 eV (PAW, Γ point, dipole correction) then relaxed it for up to 12 steps, towards 0.12 eV/Å. Atoms tagged 0 stayed where the potentials put them, and those tagged 2 moved as one body. A threshold shift is the vacuum step of a blank, which is the same stack with a layer of HfO₂, less this stack's. The learned potential is poor for open 4f shells, so it melted Lu in place of Yb, and only the DFT relaxation tells the two apart. There Yb is trivalent, with its 4f electrons held in the core, so their levels are left out of the gap. Our DFT code has no PAW file of Eu, Gd or Yb with 4f in the core, so VASP calculated these cells. The undoped ones are our DFT code's. The blank's layer has as many cations as this one. What HSE06 adds to the blank is taken from a blank with eight. No cell was tested for whether bonds still join the silica to the hafnia.", "check_against_measurements": "At this dose the method failed its check. With La, Al and Y, mean shifts from the blank were 0.37 V off, where predicting no shift gives 0.29, though the three came out in the measured order. From the stack with no layer, which wasn't the check's zero, they were 0.20 V off. The measured values were interpolated or scaled from other doses, and the other elements and quantities are unchecked at this one. No measured shift was compared for W. No measured shift was compared for Yb.", "limits": "There is no silicon channel, gate metal or fixed charge, and the layer was put at the interface by hand. The potentials have no explicit long-range electrostatics. PET-MAD's energies favour large dipoles more than r²SCAN's do, so it probably exaggerates differences between layers. The slab's free faces can set its gap. The melt's height is fixed by an assumed volume for each oxide, which the added thickness mostly repeats.", "note": "This is one small glass. Its step scatters from glass to glass by 0.6 to 1.2 V, depending on the layer, so only the mean of many is a prediction. A state's shares are of its weight inside VASP's PAW spheres, and another division would give other shares.", "zero_of_the_shifts": "The blank only adds HfO₂ to HfO₂, which should shift nothing, yet its vacuum step lies 0.41 ± 0.05 V from that of the stack with no layer, for an unknown cause. So the zero of these shifts is unsure by about that much, and those from the blank were mostly more negative than the measured ones. This layer's mean shift is negative from the blank and positive from the stack with no layer, so the calculation doesn't show which way it moves a threshold.", "threshold_shift_of_all_cells_V": {"mean": -0.281, "standard_error": 0.092, "cells": 128, "mean_from_the_stack_with_no_layer": 0.129}, "r2SCAN": {"vacuum_step_hafnia_less_silica_eV": 0.162, "slab_gap_eV": 2.518, "highest_filled_state_shares": {"O": 0.88, "Si": 0.0, "Hf": 0.12, "Yb": 0.0, "W": 0.0}, "lowest_empty_state_shares": {"O": 0.22, "Si": 0.0, "Hf": 0.06, "Yb": 0.03, "W": 0.69}, "threshold_shift_V": -2.154, "largest_force_left_eV_per_angstrom": 0.217, "dopants": {"W": {"effective_coordination_number": 4.56, "oxygen_bond_angstrom": 1.844, "share_of_its_oxygens_on_Si": 0.08, "share_of_its_oxygens_on_Hf": 0.42}, "Yb": {"effective_coordination_number": 4.98, "oxygen_bond_angstrom": 2.185, "share_of_its_oxygens_on_Si": 0.1, "share_of_its_oxygens_on_Hf": 0.55}}, "Si_O_Si_bridges": 45, "oxygens_on_one_Si": 6, "O_O_bonds": 0}, "structure_from_the_learned_potentials": {"cell_angstrom": [10.5, 10.5, 32.0], "elements": "O O Si O Si Si Si O O O O Si O O O O O O O Si O Si O Si O Si Si O O Si O Si O O O O O Si O O Si O Si Si O O Si O O O O Si Si O O O Si O Si O O O O O O O O Si O Si Si O Hf O O Hf O Hf O O Hf O Hf O O O O O Hf Hf O O Hf O O O O Hf O O Hf O O O O O O O Hf Hf O O O O Hf O Hf O Hf Hf O O Hf Hf Hf O O Hf O O Hf O Hf O O O O Hf O Hf O O O O Yb O O O W O O W O Yb W O O O O O W W O W O Yb O Yb O O O O O O Yb Yb O O O O O O O", "tags": "011100011011011010010101011011011011110001000101111110110001100010011101221111111222212112211211212112111122122121222221122211212222211122112121111111111111111111111111111111111111111", "positions_angstrom": [[1.367, 3.552, 9.039], [10.245, 3.487, 10.999], [6.803, 4.946, 9.594], [3.338, 2.766, 13.692], [2.68, 0.043, 7.244], [1.785, 3.06, 7.542], [7.221, 2.867, 5.928], [8.457, 9.059, 16.305], [9.352, 0.66, 9.933], [1.906, 1.447, 7.476], [4.853, 9.852, 12.62], [3.882, 8.574, 12.306], [5.672, 4.278, 8.631], [7.187, 6.07, 12.8], [2.62, 8.613, 13.318], [3.459, 10.0, 8.59], [8.126, 9.363, 11.4], [0.466, 3.497, 6.617], [2.461, 7.602, 8.569], [9.412, 9.016, 12.302], [6.526, 1.433, 5.526], [9.729, 3.479, 12.518], [8.234, 2.994, 7.28], [7.913, 10.496, 10.254], [9.153, 5.465, 6.55], [5.675, 6.005, 12.225], [8.114, 8.718, 14.792], [6.089, 9.77, 6.76], [4.82, 7.289, 12.572], [5.488, 9.968, 14.111], [8.081, 5.749, 8.868], [0.285, 0.016, 10.312], [1.288, 1.271, 10.39], [5.876, 3.805, 6.14], [6.597, 8.754, 14.334], [9.462, 4.91, 13.21], [5.915, 5.871, 10.614], [1.168, 2.896, 10.46], [10.291, 7.312, 7.863], [7.688, 7.738, 7.338], [4.943, 3.433, 7.451], [9.05, 2.69, 19.31], [8.811, 6.591, 7.671], [9.366, 3.856, 6.397], [3.839, 0.305, 6.096], [3.579, 8.529, 10.717], [5.399, 0.698, 6.492], [0.515, 2.732, 13.336], [6.964, 1.164, 10.76], [5.732, 2.6, 12.366], [9.554, 5.033, 18.778], [7.109, 2.537, 11.563], [4.873, 3.313, 13.528], [5.242, 8.067, 8.55], [7.406, 3.772, 10.559], [1.81, 4.982, 13.656], [3.756, 8.474, 9.122], [8.5, 3.417, 5.008], [6.584, 8.789, 7.928], [0.356, 2.386, 16.38], [8.414, 2.53, 12.603], [1.533, 9.385, 6.947], [3.312, 3.668, 7.241], [7.314, 9.8, 8.976], [2.282, 3.437, 11.481], [0.505, 9.265, 9.34], [5.182, 1.82, 7.683], [8.69, 6.325, 13.227], [4.338, 9.781, 15.204], [2.063, 3.553, 13.08], [1.046, 8.33, 8.126], [0.193, 9.868, 11.82], [8.487, 9.567, 25.458], [4.989, 0.502, 26.985], [8.407, 4.505, 23.457], [10.234, 4.968, 22.805], [6.638, 5.379, 20.205], [6.668, 1.67, 23.187], [4.8, 7.61, 17.83], [3.082, 10.169, 20.462], [10.443, 1.091, 22.884], [10.235, 5.435, 25.176], [1.483, 4.316, 25.462], [3.237, 0.179, 25.173], [3.236, 5.426, 25.167], [7.0, 2.918, 21.689], [10.237, 0.184, 25.165], [4.995, 9.373, 23.276], [9.515, 7.189, 16.823], [6.737, 6.902, 26.558], [1.485, 0.501, 26.986], [10.249, 3.126, 21.687], [2.519, 8.926, 15.318], [1.482, 2.943, 26.936], [0.694, 6.755, 22.904], [8.465, 9.319, 23.388], [4.982, 2.944, 26.94], [9.873, 9.475, 19.721], [3.235, 2.9, 24.98], [6.228, 6.876, 22.501], [6.975, 8.817, 22.364], [8.484, 5.755, 26.992], [8.907, 5.546, 21.35], [1.364, 10.085, 23.352], [7.955, 8.224, 20.612], [0.888, 5.325, 20.74], [10.236, 8.158, 24.979], [6.736, 8.156, 24.975], [7.817, 1.377, 20.291], [10.237, 6.905, 26.564], [4.986, 5.753, 26.981], [0.67, 8.34, 20.829], [10.237, 2.908, 24.978], [2.929, 8.266, 22.245], [3.237, 6.9, 26.555], [3.236, 8.152, 24.971], [10.238, 1.651, 26.56], [6.738, 0.183, 25.168], [6.737, 1.649, 26.563], [3.187, 10.492, 22.546], [1.546, 4.185, 23.395], [8.488, 0.501, 26.986], [1.486, 9.566, 25.457], [3.237, 1.649, 26.564], [3.28, 3.327, 22.701], [4.518, 1.6, 22.91], [8.486, 8.196, 26.931], [6.889, 4.964, 22.114], [4.986, 8.194, 26.929], [8.488, 2.943, 26.933], [4.986, 4.311, 25.461], [6.737, 5.431, 25.17], [8.487, 4.318, 25.463], [1.999, 1.739, 22.348], [7.605, 7.016, 17.752], [8.597, 1.51, 23.454], [1.488, 8.195, 26.93], [4.988, 9.565, 25.457], [6.783, 0.269, 21.679], [8.175, 6.474, 19.648], [1.488, 5.754, 26.987], [3.311, 7.082, 15.726], [6.731, 2.904, 24.982], [5.042, 4.425, 23.286], [1.539, 5.718, 15.561], [4.95, 4.729, 18.334], [3.824, 3.353, 20.668], [2.985, 9.631, 17.618], [4.663, 3.137, 19.109], [2.954, 4.886, 16.84], [6.087, 2.105, 19.349], [4.402, 6.049, 16.898], [5.368, 9.305, 19.533], [10.377, 1.143, 14.78], [10.444, 3.874, 19.972], [8.48, 1.796, 15.517], [6.191, 0.55, 16.915], [10.005, 5.315, 16.246], [5.515, 3.074, 14.987], [9.146, 9.595, 13.832], [6.696, 1.883, 15.878], [1.773, 7.049, 21.495], [1.452, 0.11, 15.55], [3.638, 8.994, 19.174], [9.884, 7.722, 18.663], [9.212, 3.513, 17.12], [2.862, 7.458, 19.69], [1.718, 1.188, 17.513], [0.762, 7.746, 15.863], [6.387, 0.789, 14.262], [7.058, 3.205, 17.055], [9.63, 0.49, 21.158], [0.482, 0.019, 18.6], [4.863, 4.837, 12.999], [4.272, 6.943, 23.297], [6.746, 9.053, 17.887], [3.647, 2.164, 18.057], [5.668, 5.695, 15.817], [9.527, 7.403, 12.33], [8.609, 7.126, 14.674], [8.072, 10.373, 19.004], [1.164, 3.069, 19.04], [3.122, 5.765, 21.962]]}, "structure_after_r2SCAN": {"cell_angstrom": [10.5, 10.5, 32.0], "elements": "O O Si O Si Si Si O O O O Si O O O O O O O Si O Si O Si O Si Si O O Si O Si O O O O O Si O O Si O Si Si O O Si O O O O Si Si O O O Si O Si O O O O O O O O Si O Si Si O Hf O O Hf O Hf O O Hf O Hf O O O O O Hf Hf O O Hf O O O O Hf O O Hf O O O O O O O Hf Hf O O O O Hf O Hf O Hf Hf O O Hf Hf Hf O O Hf O O Hf O Hf O O O O Hf O Hf O O O O Yb O O O W O O W O Yb W O O O O O W W O W O Yb O Yb O O O O O O Yb Yb O O O O O O O", "tags": "011100011011011010010101011011011011110001000101111110110001100010011101221111111222212112211211212112111122122121222221122211212222211122112121111111111111111111111111111111111111111", "positions_angstrom": [[1.367, 3.552, 9.039], [10.325, 3.456, 11.05], [6.824, 4.915, 9.611], [3.452, 2.8, 13.74], [2.68, 0.043, 7.244], [1.785, 3.06, 7.542], [7.221, 2.867, 5.928], [8.759, 9.018, 16.351], [9.393, 0.663, 9.907], [1.906, 1.447, 7.476], [5.126, 9.821, 12.628], [4.057, 8.615, 12.324], [5.672, 4.278, 8.631], [7.334, 6.124, 12.801], [2.834, 8.71, 13.381], [3.459, 10.0, 8.59], [8.242, 9.362, 11.405], [0.466, 3.497, 6.617], [2.461, 7.602, 8.569], [9.535, 9.013, 12.314], [6.526, 1.433, 5.526], [9.82, 3.44, 12.577], [8.234, 2.994, 7.28], [7.962, 10.48, 10.256], [9.153, 5.465, 6.55], [5.803, 6.002, 12.288], [8.357, 8.668, 14.851], [6.089, 9.77, 6.76], [4.913, 7.274, 12.577], [5.769, 9.973, 14.126], [8.081, 5.749, 8.868], [0.33, 0.035, 10.304], [1.354, 1.277, 10.362], [5.876, 3.805, 6.14], [6.836, 8.73, 14.398], [9.571, 4.888, 13.23], [5.971, 5.822, 10.666], [1.239, 2.9, 10.481], [10.291, 7.312, 7.863], [7.688, 7.738, 7.338], [4.943, 3.433, 7.451], [9.526, 2.666, 19.445], [8.811, 6.591, 7.671], [9.366, 3.856, 6.397], [3.839, 0.305, 6.096], [3.678, 8.568, 10.732], [5.399, 0.698, 6.492], [0.646, 2.742, 13.387], [7.018, 1.14, 10.788], [5.804, 2.597, 12.404], [10.031, 4.999, 18.912], [7.173, 2.516, 11.589], [5.016, 3.302, 13.625], [5.242, 8.067, 8.55], [7.442, 3.724, 10.534], [1.953, 5.014, 13.7], [3.756, 8.474, 9.122], [8.5, 3.417, 5.008], [6.584, 8.789, 7.928], [0.685, 2.401, 16.57], [8.481, 2.537, 12.609], [1.533, 9.385, 6.947], [3.312, 3.668, 7.241], [7.314, 9.8, 8.976], [2.364, 3.442, 11.496], [0.505, 9.265, 9.34], [5.182, 1.82, 7.683], [8.844, 6.324, 13.252], [4.605, 9.856, 15.21], [2.182, 3.585, 13.107], [1.046, 8.33, 8.126], [0.294, 9.881, 11.801], [9.078, 9.482, 25.615], [5.58, 0.418, 27.143], [8.998, 4.472, 23.622], [10.821, 4.898, 22.969], [7.185, 5.26, 20.383], [7.248, 1.544, 23.373], [5.242, 7.672, 17.89], [3.568, 10.153, 20.653], [10.982, 0.957, 23.056], [10.825, 5.35, 25.334], [2.073, 4.231, 25.619], [3.828, 0.094, 25.331], [3.826, 5.342, 25.325], [7.564, 2.821, 21.899], [10.828, 0.099, 25.323], [5.589, 9.287, 23.445], [9.885, 7.232, 16.926], [7.327, 6.818, 26.716], [2.075, 0.416, 27.144], [10.81, 3.068, 21.84], [2.841, 8.967, 15.403], [2.073, 2.858, 27.094], [1.248, 6.689, 23.02], [9.068, 9.277, 23.549], [5.572, 2.86, 27.098], [10.367, 9.417, 19.88], [3.825, 2.816, 25.137], [6.8, 6.786, 22.658], [7.567, 8.721, 22.562], [9.074, 5.67, 27.15], [9.49, 5.413, 21.465], [1.938, 9.987, 23.525], [8.533, 8.141, 20.817], [1.464, 5.283, 20.814], [10.826, 8.073, 25.137], [7.326, 8.071, 25.133], [8.339, 1.329, 20.455], [10.827, 6.82, 26.722], [5.577, 5.668, 27.139], [1.196, 8.281, 20.937], [10.828, 2.823, 25.136], [3.503, 8.222, 22.384], [3.828, 6.815, 26.712], [3.827, 8.068, 25.128], [10.828, 1.566, 26.717], [7.328, 0.099, 25.326], [7.328, 1.564, 26.721], [3.749, 10.412, 22.739], [2.129, 4.125, 23.549], [9.078, 0.417, 27.143], [2.077, 9.482, 25.615], [3.827, 1.565, 26.722], [3.852, 3.2, 22.891], [5.094, 1.51, 23.088], [9.076, 8.112, 27.089], [7.459, 4.86, 22.3], [5.576, 8.11, 27.087], [9.079, 2.858, 27.091], [5.576, 4.227, 25.618], [7.328, 5.346, 25.327], [9.077, 4.234, 25.621], [2.565, 1.651, 22.552], [8.053, 7.016, 17.963], [9.179, 1.449, 23.637], [2.079, 8.11, 27.088], [5.578, 9.481, 25.615], [7.376, 0.174, 21.861], [8.69, 6.403, 19.825], [2.079, 5.669, 27.145], [3.632, 7.16, 15.87], [7.322, 2.82, 25.14], [5.61, 4.358, 23.451], [1.89, 5.765, 15.647], [5.356, 4.833, 18.462], [4.432, 3.318, 20.863], [3.443, 9.712, 17.791], [5.222, 3.197, 19.261], [3.375, 4.888, 16.83], [6.676, 2.168, 19.469], [4.804, 6.084, 16.996], [5.85, 9.317, 19.672], [10.752, 1.18, 14.997], [10.944, 3.839, 20.138], [8.795, 1.833, 15.463], [6.646, 0.525, 16.972], [10.368, 5.362, 16.38], [5.682, 3.0, 15.061], [9.342, 9.548, 13.858], [7.018, 1.879, 15.891], [2.34, 7.003, 21.609], [1.834, 0.144, 15.758], [4.104, 9.013, 19.324], [10.359, 7.719, 18.737], [9.562, 3.552, 17.293], [3.387, 7.417, 19.797], [2.154, 1.238, 17.717], [1.076, 7.799, 15.91], [6.692, 0.782, 14.263], [7.406, 3.227, 17.054], [10.161, 0.439, 21.306], [0.94, 0.003, 18.754], [5.052, 4.842, 13.132], [4.838, 6.863, 23.451], [7.207, 9.049, 18.054], [4.162, 2.211, 18.247], [6.039, 5.756, 15.855], [9.656, 7.395, 12.317], [8.845, 7.078, 14.716], [8.551, 10.315, 19.175], [1.669, 2.991, 19.21], [3.681, 5.732, 22.088]]}, "run_times": ["melt and quench of 2 cells with the learned potential PET-MAD, 64 runs (183 atoms): 2,363 to 5,221 s each on 4 vCPUs (AMD EPYC, Intel Xeon).", "r²SCAN relaxation in VASP, 128 runs (183 atoms): 1,918 to 6,652 s each on 16 vCPUs (AMD EPYC, Intel Xeon).", "HSE06 single point in VASP, 4 runs (183 atoms): 1,917 to 3,871 s each on 16 vCPUs (AMD EPYC)."]}